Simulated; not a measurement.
{"formula": "Ra2MnB6O12", "space_group": "R-3", "property": "orbital make-up of the electronic states", "method": {"name": "r²SCAN+U (U = 1.7 eV on Mn), with Löwdin's projections of the states", "program": "our DFT code", "known_error": "In our tests on eleven compounds of Cr to Ni, VASP's U, which acts on other orbitals than our DFT code's, gave the d states 1 to 9 points more of the valence edge, in one made the lowest empty state another band's, and moved the d states' centre up by up to 0.4 eV and the anion's p down by up to 0.6 in the five where those were compared, while another choice of orbitals often changes a share by 10 to 60% of itself."}, "notes": ["Our DFT code projects the states on free atoms' orbitals, made orthogonal by Löwdin's method, and our own script averages over energy, so counts and shares are approximate.", "A shell's centre is the mean energy of the middle 80% of its filled states, over all its element's atoms, and its marks are the means around their 10% and 90% points. Its count includes its share of the bonds, so a formally empty shell has one too.", "What a shell has below the lowest energy that is counted, as in the 2s bands of N, O and F, is left out, so its count can be short.", "Energies are from the valence-band top, and states are counted down to −12 eV. A shell may have gaps between its marks, so its centre is a mean and needn't be a level. Weight in a distant band can pull a mark far out, and the centre too.", "The U lowers the filled states of the shell that it acts on and raises the empty ones, so these figures depend on its size.", "The shares of the highest filled and the lowest empty state are means over any states that are degenerate with them. Those within 0.3 eV can differ, since a flatter band nearby can outweigh that state.", "The empty d shell of Ra is projected on for the shares, and not for the counts.", "The d shell of Ra is wide enough to take in part of the neighbours' states, so its weight in the filled states can be too high.", "The values leave out spin–orbit coupling.", "The remaining notes are on the crystal's structure and ground state.", "Nearly all the compounds of Ra from which the hull is built are copies of like elements' compounds, so a missing competing phase is likelier than usual.", "In our tests on oxides of divalent Mn or Ni, the gap in r²SCAN with a U was mostly too narrow, by up to 1.8 eV.", "r²SCAN+U can choose the wrong magnetic order, or give one to a crystal that really has none."], "caution": "Some of these results are doubtful; see the notes after them.", "structure": {"cell": {"a": 7.223, "c": 17.085}, "sites": [["Ra", "6c", 0, 0, 0.213], ["Mn", "3a", 0, 0, 0], ["B", "18f", 0.0555, 0.2202, 0.588], ["O", "18f", 0.0121, 0.7664, 0.0813], ["O", "18f", 0.0525, 0.2111, 0.4109]], "relaxed_in": "r²SCAN+U (U = 1.7 eV on Mn)", "starting_structure": "a guess, made by putting other elements into another crystal's structure, with its cell estimated from like compounds, by learned potentials and a fit to DFT's volumes"}, "values": {"filled_shells": {"Mn 3d": {"electrons_per_atom": 5.2, "centre_eV": -1.91, "lower_mark_eV": -4.4, "upper_mark_eV": -0.1}, "B 2p": {"electrons_per_atom": 1.1, "centre_eV": -6.46, "lower_mark_eV": -9.4, "upper_mark_eV": -3.5}, "O 2p": {"electrons_per_atom": 5.0, "centre_eV": -4.43, "lower_mark_eV": -8.8, "upper_mark_eV": -2.2}}, "shares_within_0.3_eV_of_the_valence_band_top_percent": {"Mn 3d": 57, "O 2p": 35, "B 2p": 3, "Ra 6d": 1, "the rest": 4}, "shares_within_0.3_eV_of_the_conduction_band_bottom_percent": {"Ra 6d": 2, "O 2p": 2, "B 2p": 1, "Mn 3d": 1, "the rest": 94}, "shares_of_the_highest_filled_state_percent": {"Mn 3d": 53, "O 2p": 41, "B 2p": 1, "the rest": 4}, "shares_of_the_lowest_empty_state_percent": {"Ra 6d": 1, "B 2p": 1, "O 2p": 1, "the rest": 98}, "other_spins_edge_below_the_valence_band_top_eV": 1.67, "other_spins_edge_above_the_conduction_band_bottom_eV": 0.1, "top_and_bottom_have_opposite_spins": false}, "ground_state": {"method": "r²SCAN+U", "program": "our DFT code", "energy_above_hull_meV_per_atom": 0, "magnetic_order": "ferromagnetic", "kind_of_order_is_decided_in_this_method": false}, "notes_on_the_results": {"notes": ["The rest of the states lies in shells that aren't named, such as most elements' outer s, or in no orbital, as between the atoms. At the conduction-band bottom it is so large that the named shells are a poor description. Most metals' empty p shells aren't projected on, so their neighbours' counts and shares take in part of that weight.", "The remaining notes are on the crystal's structure and ground state.", "The magnetic order is undecided, since the lowest states are too close to rank with confidence. The spins lie 7.1 Å or more apart and hardly couple, so they would be paramagnetic at all but the lowest temperatures.", "The gap depends on the order: in r²SCAN+U and on the same k-points, another state, with opposed spins and no net moment, has a gap that is 0.11 eV wider."]}, "run_times": {"this_property": ["Our DFT code, r²SCAN+U single point with density of states, 2 runs (21 atoms, 5×5×5 k-mesh, 10×10×10 k-mesh for the density of states, spin-polarised): 1.9 min each on 16 vCPUs (Intel Xeon).", "Of these, the runs added for the analysis of the shells (methods run: r²SCAN+U) used 30 vCPU-minutes.", "Of these, the runs added for the analysis of the band edges (methods run: r²SCAN+U) used 30 vCPU-minutes.", "A calculation may also rest on runs that weren't added for it."]}}